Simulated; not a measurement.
{"formula": "Zr2CoB6", "space_group": "Pbam", "property": "magnetic ground state among collinear orders", "method": {"name": "r²SCAN", "program": "dft", "known_error": "On metals of V to Ni other than oxides and halides in our tests, it told rightly whether a magnet has a net moment or is an antiferromagnet in 82 of 96, made strong magnets' net moments 14% too large on average, and gave moments to 13 of 22 that have no magnetic order. Its competing phases and elements may have used any of our builds. Put on one zero, their energies agreed within 0.13 meV per atom in nine of ten, but about one magnetic run in fifty ended in another state."}, "notes": ["The moments are spins alone, and a site's is that within a sphere whose radius is about 0.4 of its atom's shortest bond.", "r²SCAN puts the magnetic metals Cr, Fe and Co too low in energy beside many of their compounds, so one that has been made can seem unstable, most of all where that element is among its competing phases.", "Plain r²SCAN's moments in the antiferromagnetic metals that we tested were about right where the measured ones are large, but 1 to 2 μB too high where those are about 2 μB or less. Plain r²SCAN also gives moments, small or large, to many metals that have no magnetic order."], "caution": "Some of these results are doubtful; see the notes after them.", "values": {"magnetic_order": "antiferromagnetic", "kind_of_order_is_decided_in_this_method": true, "net_moment_μB_per_formula_unit": 0.0, "site_moments_μB": {"Co": [1.17, -1.17]}, "list_of_orders": [{"order": "spins opposed in none of the Co–Co pairs at 3.39 Å, half at 4.71 Å and all at 4.75 Å", "energy_meV_per_magnetic_atom": -14.3}, {"order": "the ground state's order (spins opposed in none of the Co–Co pairs at 3.39 Å, none at 4.71 Å and all at 4.75 Å)", "energy_meV_per_magnetic_atom": -12.6}, {"order": "spins opposed in none of the Co–Co pairs at 3.39 Å, all at 4.71 Å and all at 4.75 Å", "energy_meV_per_magnetic_atom": -10.7}, {"order": "spins opposed in none of the Co–Co pairs at 3.39 Å, half at 4.71 Å and half at 4.75 Å", "energy_meV_per_magnetic_atom": -6.9}, {"order": "parallel spins", "energy_meV_per_magnetic_atom": 0}, {"order": "spins opposed in all of the Co–Co pairs at 3.39 Å, none at 4.71 Å and none at 4.75 Å", "energy_meV_per_magnetic_atom": 33}]}, "structure": {"cell": {"a": 8.871, "b": 11.189, "c": 3.39}, "sites": [["Zr", "4g", 0.0564, 0.1306, 0], ["Zr", "4g", 0.1746, 0.4145, 0], ["Co", "4g", 0.143, 0.6809, 0], ["B", "4h", 0.0176, 0.2896, 0.5], ["B", "4h", 0.0522, 0.5647, 0.5], ["B", "4h", 0.1053, 0.9718, 0.5], ["B", "4h", 0.1335, 0.8174, 0.5], ["B", "4h", 0.2038, 0.2386, 0.5], ["B", "4h", 0.249, 0.5806, 0.5]], "relaxed_in": "r²SCAN", "starting_structure": "a calculated one from the Open Quantum Materials Database"}, "ground_state": {"method": "r²SCAN", "program": "dft", "energy_above_hull_meV_per_atom": 20}, "notes_on_the_results": {"notes": ["By their coarse meshes of k-points, the list's energies can be several meV off.", "Spins are parallel out to 4.70 Å, and opposed in all of the Co–Co pairs at 4.78 Å and in none at 5.79 Å. The spins form alternating (100) layers, 1.9 to 2.5 Å apart.", "This is the lowest state found from 14 collinear starts. The list's distances and energies, per Co, are from rougher runs with fewer k-points, on the structure relaxed from parallel spins. With the two compared states relaxed and with the full k-points, this state lies 13.6 meV per Co below parallel spins. The order that is lowest in the list ends 0.7 meV per Co above this one. The list leaves out further states, from −2.6 up."]}}